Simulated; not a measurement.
{"formula": "Y2Mn17C3", "space_group": "R3", "property": "relaxed structure and formation energy", "method": {"name": "r²SCAN", "program": "dft", "known_error": "On magnetic metals in our tests, it missed measured formation enthalpies by 0.08 eV per atom and volumes by 2% on average. Its competing phases and elements may have used any of our builds. Put on one zero, their energies agreed within 0.13 meV per atom in nine of ten, but about one magnetic run in fifty ended in another state."}, "notes": ["A learned potential took the relaxation's first steps, and DFT finished it. No distortion of lower symmetry was looked for, except any that an order of spins or orbitals brings, so the crystal may be unstable against one.", "The hull is built from a list of measured and predicted phases of these elements, in the same method. Most of those were relaxed by a learned potential and then loosely by DFT, which in a few left the potential's cell as it was.", "In our tests the cohesive energies of 22 transition metals missed by 0.4 eV per atom on average, and a compound carries its elements' errors in proportion.", "The states at the Fermi level are averaged over about 0.1 eV.", "A label such as Y1 counts that element's sites, in the structure's order.", "The formation energy is relative to hcp Y (ferromagnetic in r²SCAN, unlike the real metal; the moments lower that metal by about 40 meV per Y atom), antiferromagnetic δ-Mn (lower in r²SCAN than its usual form) and graphite.", "A non-collinear magnetic order, of which none was calculated, may be lower.", "r²SCAN can give a metal moments that are too large, or that the real one lacks, and can choose the wrong order.", "r²SCAN's large moments on Mn made several metals' volumes over 5% too large in our tests."], "caution": "Some of these results are doubtful; see the notes after them.", "values": {"formation_energy_eV_per_atom": -0.093, "energy_above_hull_meV_per_atom": 26, "cohesive_energy_eV_per_atom": 4.0, "band_gap_eV": 0.0, "states_at_fermi_level_per_eV_per_atom": 0.79, "unenhanced_sommerfeld_coefficient_mJ_per_K2_per_mol_of_atoms": 1.86, "density_g_per_cm3": 6.25, "volume_Å3_per_atom": 13.86, "magnetic_order": "ferrimagnetic", "kind_of_order_is_decided_in_this_method": false, "net_moment_μB_per_formula_unit": 2.04, "dimensions_of_bonding": 3, "is_polar": true, "nearest_neighbours_Å": {"Mn–C": 1.93, "Mn–Mn": 2.51, "Y–C": 2.57}, "neighbours": {"Y1": "3 C at 2.57 Å and 16 Mn at 3.19 to 3.35 Å", "Y2": "3 C at 2.58 Å and 13 Mn at 3.13 to 3.31 Å", "Mn1": "13 Mn at 2.63 to 2.88 Å and 1 Y at 3.13 Å", "Mn2": "13 Mn at 2.63 to 2.87 Å and 1 Y at 3.26 Å", "Mn3 and Mn6": "1 C at 1.97 to 1.99 Å, 9 Mn at 2.52 to 2.87 Å and 2 Y at 3.18 to 3.31 Å", "Mn4 and Mn5": "1 C at 1.93 to 1.95 Å, 10 Mn at 2.51 to 2.88 Å and 2 Y at 3.19 to 3.25 Å", "Mn7": "10 Mn at 2.52 to 2.82 Å and 1 Y at 3.35 Å", "C": "4 Mn at 1.93 to 1.99 Å and 2 Y at 2.57 and 2.58 Å [CMn₄Y₂ octahedron]"}, "lowest_mixture_of_other_formulas": [{"formula": "Mn", "share_of_atoms": 0.695}, {"formula": "Y11Mn12C18", "space_group": "I-43m", "share_of_atoms": 0.219, "formation_energy_eV_per_atom": -0.371, "structure_is_by_analogy": true}, {"formula": "Y12Mn5C15", "space_group": "P-62m", "share_of_atoms": 0.086, "formation_energy_eV_per_atom": -0.444, "structure_is_from": "the Materials Project"}], "energy_above_that_mixture_meV_per_atom": 26}, "structure": {"cell": {"a": 8.908, "c": 13.314}, "sites": [["Y", "3a", 0, 0, 0], ["Y", "3a", 0, 0, 0.3226], ["Mn", "3a", 0, 0, 0.5576], ["Mn", "3a", 0, 0, 0.7554], ["Mn", "9b", 0.0025, 0.4995, 0.8108], ["Mn", "9b", 0.0027, 0.2806, 0.6594], ["Mn", "9b", 0.0499, 0.6693, 0.3266], ["Mn", "9b", 0.1648, 0.3361, 0.847], ["Mn", "9b", 0.1739, 0.8245, 0.4948], ["C", "9b", 0.0002, 0.4963, 0.6629]], "relaxed_in": "r²SCAN", "before_relaxation": {"source": "a calculated one from the Alexandria database", "space_group": "R-3m", "cell": {"a": 8.569, "c": 12.428}, "sites": [["Y", "6c", 0, 0, 0.3503], ["Mn", "6c", 0, 0, 0.095], ["Mn", "9d", 0.5, 0, 0.5], ["Mn", "18f", 0.2798, 0, 0], ["Mn", "18h", 0.1587, 0.8413, 0.1804], ["C", "9e", 0.5, 0, 0]]}}, "notes_on_the_results": {"notes": ["The crystal's structure is within 0.1 Å of space group R3m.", "The crystal's relaxation began in space group R-3m with 22 atoms in the primitive cell, and didn't keep that symmetry.", "Through its 3 C, each Y shares corners with 3 Y (Y–C–Y 178°). That count leaves out Mn.", "Another structure of this formula, one built by analogy with a form of Gd₂Mn₁₇C₃, in space group R-3, is level with the crystal, and its volume is about 3% larger.", "The magnetic order is undecided, since the runs disagree on how the lowest states rank.", "Against the structure on which the magnetic orders were first compared, the lowest one's relaxation strains the crystal by up to 2.0% and shifts atoms by up to 0.15 Å."]}, "run_times": {"relaxation_and_ground_state": ["The learned potential PET-OMat, first guess at the structure, which DFT may not use (22 atoms): 8 s on 4 vCPUs (Intel Xeon).", "r²SCAN single point, with its SCF unconverged (22 atoms, 50 k-points, spin-polarised): 6.6 min on 4 vCPUs (Intel Xeon).", "r²SCAN single point (22 atoms, 50 k-points, spin-polarised): 3.8 min on 16 vCPUs (Intel Xeon).", "r²SCAN relaxation, 10 runs (spin-polarised): from 28 s (22 atoms, 112 k-points, 5 steps) to 6.3 min (44 atoms, 64 k-points, 10 steps) on 16 vCPUs (Intel Xeon), summing to 22 min.", "r²SCAN single point, 95 runs (spin-polarised): from 10 s (22 atoms, 108 k-points, light settings) to 7.3 min (22 atoms, 400 k-points) on 16 vCPUs, summing to 79 min.", "r²SCAN single point with band energies (22 atoms, 400 k-points, bands at 148 k-points, spin-polarised): 3.4 min on 16 vCPUs (Intel Xeon).", "Together these used 29 vCPU-hours."]}}